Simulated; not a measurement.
{"formula": "Cu2HfTe3", "space_group": "C2/m", "property": "point defect", "of": {"defect": "Cr on Hf's site"}, "method": {"name": "DD-RSH-CAM supercell at one k-point, with the atoms held where r²SCAN left them after a search in PBEsol, and corrected for its size", "program": "Our DFT code for the hybrid's energies, with VASP 6.6.1 for the search and the defect's orbitals, our DFT code for the band gap and the permittivities, and pydefect 0.10.1 for the correction", "known_error": "Only four levels of V to Ni in semiconductors were checked, which were 0.5 eV from measured ones on average and up to 1.2. Those checks against measurement, and any on this hybrid's levels in the notes, took its energies from VASP, and weren't repeated with our DFT code's, which are used here."}, "notes": ["Those differ slightly, which adds to the error of any difference between the runs, and can by itself fail a check.", "Charges from +2 to −4 were calculated, in a supercell of 48 atoms whose images lie 11.0 Å apart. There, at one mean-value k-point, away from Γ, VASP relaxed 40 defect structures with PBEsol, and then, with r²SCAN, the best at each charge that the defect held. A relaxation stops, often at its first step in the second functional, once it is predicted to gain under 4 meV more in the first or 8 meV in the second, and that gain is counted. One that runs out of steps may have up to 50 meV left. The size correction (after Kumagai and Oba) uses a static permittivity of 11 to 22 by axis, from our DFT code's perturbation theory with r²SCAN. That functional gives this crystal a direct gap of only 0.42 eV, so the permittivity is a rough one, from a coarse k-mesh that avoids the points of high symmetry.", "Where Cr has a partly filled d or f shell, its levels are less sure, since its structures and spins come from semilocal functionals, and a hybrid too can misplace such a shell.", "Only the nearest neighbours are listed, so longer bonds may be left out.", "The remaining notes are on the crystal's structure and ground state.", "The ground state's two gaps alone don't show whether spin–orbit coupling has inverted the bands.", "r²SCAN puts Cu's and Ag's filled d levels too high, so such a compound's gap is typically 0.6 to 1.1 eV too narrow, and can close."], "caution": "Some of these results are doubtful; see the notes after them.", "structure": {"cell": {"a": 20.421, "b": 4.079, "c": 7.314, "beta": 98.89}, "sites": [["Cu", "4i", 0.0487, 0, 0.1492], ["Cu", "4i", 0.2859, 0, 0.5752], ["Hf", "4i", 0.3535, 0, 0.9469], ["Te", "4i", 0.0807, 0, 0.8226], ["Te", "4i", 0.2496, 0, 0.2176], ["Te", "4i", 0.4152, 0, 0.6389]], "relaxed_in": "r²SCAN", "starting_structure": "a measured one from the Crystallography Open Database"}, "values": {"host_band_gap_eV": 0.59, "stable_charges": [0, -1], "further_charges_may_be_stable": true, "transition_levels": [{"charges": "0/-1", "above_valence_band_eV": null, "below_conduction_band_eV": null}]}, "ground_state": {"method": "r²SCAN", "program": "our DFT code", "energy_above_hull_meV_per_atom": 0, "magnetic_order": "none"}, "notes_on_the_results": {"notes": ["VASP then ran DD-RSH-CAM on five of the defect's structures and on the perfect cell, with the atoms held. Those are the states that were stable in r²SCAN or might become so, with any other spin that lay lowest in PBEsol but that neither of the two could hold, and the hybrid hasn't tested any other charge. The valence-band top is the perfect cell's highest level, moved by r²SCAN's step from its k-point to the true top, and the gap of 0.6 eV is DD-RSH-CAM's by our DFT code. These values leave out spin–orbit coupling, which narrows the ground state's gap by 0.10 eV. DD-RSH-CAM's share of exact exchange falls from 100% at short range to 7% at long range, which is the inverse of the crystal's electronic permittivity, and is half way between at 0.4 Å. Where a band edge is made of d levels whose shell isn't full, DD-RSH-CAM's gap can be far too wide: by 1 to 3 eV in the monoxides from MnO to NiO (Liu et al., 2020, J. Phys.: Condens. Matter 32, 015502). In our tests it is 0.7 eV too wide in TiO₂, whose shell is empty, and in LiCoO₂, whose cobalt has no moment, it is 6.5 eV where HSE06 gives 4.2. In our tests DD-RSH-CAM gives Cu₂O its measured gap, but makes those of CuCl, CuBr and CuI 0.5 to 0.8 eV too wide. Our DFT code then ran each of VASP's DD-RSH-CAM supercells again, with its own PAW files, starting from VASP's spins, and sought no other spin. The hybrid's energies and forces, the potentials for its size corrections and the perfect cell's levels are all our DFT code's. VASP's runs give only the shapes and heights of the defect's orbitals, which decide whether a state counts, and the atoms' shares of the spin.", "As the Fermi level rises through the gap, the defect's charge goes from 0 to −1. (0/−1) isn't settled: at a charge of 0, a further hole may well be held like the one before it, but this method can't show by how much. It isn't known whether the defect can turn positive.", "Counting from the valence-band top, the study from r²SCAN's energies, in HSE06's gap of 0.5 eV, has (0/−1) not settled.", "At a charge of −1, with three unpaired electrons and 81% of the atoms' spin on one Cr, it has 6 Te at 2.72 to 2.97 Å and 3 Cu at 2.85 to 3.29 Å, where Hf had 6 Te at 2.74 to 3.12 Å and 3 Cu at 2.85 to 3.01 Å.", "In DD-RSH-CAM some of the charge is in a band at a charge of +2 and −4, so those are left out.", "These further numbers aren't settled. By DD-RSH-CAM's own states, at +2, 0, −1, −2 and −4, (0/−1) lies 0.05 eV inside the valence band. The energy of so spread a hole depends on the cell. At its one k-point, the perfect crystal's highest filled level lies 0.38 eV below the valence-band top, and the hole gains up to 0.13 eV by exchange with itself."]}, "run_times": {"this_property": ["Our DFT code, r²SCAN DFPT permittivity and Born charges with their ground state (12 atoms, 135 k-points, 375-point k-mesh for the density and further k-points of its own for the field's response): 16 s on one H100 GPU.", "Our DFT code, RPA@r²SCAN dielectric matrix at one q-point with its ground state (12 atoms, 4 k-points, 1,255 empty bands, 150 eV screening cutoff): 54 s on 16 vCPUs (AMD EPYC).", "Our DFT code, DD-RSH-CAM single point, 2 runs (12 atoms, 64 k-points): 5.0 to 5.3 min each on 16 vCPUs (AMD EPYC).", "Our DFT code, DD-RSH-CAM's screened stand-in single point with band energies, 3 runs (12 atoms, 64 k-points): from 8.4 min (bands at 3 k-points) to 11 min (bands at 11 k-points) on 16 vCPUs (AMD EPYC), summing to 30 min.", "Our DFT code, r²SCAN single point (12 atoms, 36 k-points): 8 s on 4 vCPUs (AMD EPYC 9R45).", "Our DFT code, HSE06 single point with band energies, 3 runs (12 atoms, 64 k-points): from 3.5 min (bands at 3 k-points) to 6.2 min (bands at 10 k-points) on 16 vCPUs (AMD EPYC), summing to 15 min.", "Our DFT code, HSE06 single point (12 atoms, 64 k-points): 3.0 min on 16 vCPUs (AMD EPYC).", "Our DFT code, r²SCAN single point with band energies (12 atoms, 80 k-points, bands at 4 k-points): 13 s on 4 vCPUs (Intel Xeon 6975P-C).", "Our DFT code, r²SCAN DFPT permittivity and Born charges with their ground state (12 atoms, 36 k-points): 3.2 min on 16 vCPUs (AMD EPYC).", "Our DFT code, r²SCAN DFPT Γ-point phonons with their ground state (12 atoms, 36 k-points): 29 min on 16 vCPUs (Intel Xeon).", "pydefect, finite-size charge corrections, 49 runs: 2 to 4 s each on 4 vCPUs (AMD EPYC), summing to 2.1 min.", "Our DFT code, DD-RSH-CAM single point of a supercell, 6 runs (48 atoms, 1 k-point): from 2.3 min to 36 min (spin-polarised) on 4 vCPUs (Intel Xeon), summing to 1.9 h.", "Its runs, timed or not, include those on the perfect crystal, and the semilocal search for the defect's structures."]}}